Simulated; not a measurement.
{"series": "elimination from an adsorbed fragment, as the crystal changes (reaction: SnH₂* → Sn* + H₂(g); face: (001)-2×1; cover of the other sites: none; site: neighbouring atoms of two dimers in one row, bridged)", "what_changes": "the crystal", "about": "These values are gathered from the members' own records, and the series may have further members that aren't given here. A pair of members is compared in the methods that have both. The methods disagree on it if two put it in opposite orders, each by more than any stated margin, and it's otherwise too close to tell if one is within that margin. Signs are counted likewise. A percentage is null where the mean size is within the margin. Agreement between methods doesn't show that they're right.", "quantities": [{"quantity": "the reaction energy, in eV", "methods_and_checks": ["Plane-wave PAW DFT on slabs in the DFT code, with no zero-point terms. A learned potential proposed the structures, r²SCAN+rVV10 converged them, and any other method is a single point on those. This sort of step hasn't been checked against measurements. Where 17 of our saddles' energies from the gas were set against experiments, mostly for small molecules on silicon and metals, r²SCAN+rVV10 was off by 0.38 eV on average (70% of their mean size), and too low in 16. On the same structures the error was 0.30 eV (55%) in rev-vdW-DF2, 0.28 eV (51%) in RPBE. RPBE has no dispersion term, so can put a state that dispersion binds, as it does a large adsorbed molecule, far too high. The methods' agreement is therefore also counted without it."], "members": [{"member": "Ge, bridging neighbouring atoms of two dimers in one row (Ge and Ge)", "note": "Its own record lists a doubt. In its lowest product a fragment is also bonded to a further atom of the surface, and other members may have missed such a form.", "r²SCAN+rVV10": 0.0, "HSE06-D3(BJ)": 0.0, "rev-vdW-DF2": -0.22, "RPBE": -0.23}, {"member": "Si, bridging neighbouring atoms of two dimers in one row (Si and Si)", "note": "Its own record lists a doubt. In RPBE another of its products lies lower. In its lowest product a fragment is also bonded to a further atom of the surface, and other members may have missed such a form.", "r²SCAN+rVV10": 0.16, "HSE06-D3(BJ)": 0.17, "rev-vdW-DF2": -0.05, "RPBE": -0.07}], "agreement": {"margin": 0.03, "all methods but RPBE": {"on_each_member's_sign": {"agree": 0, "disagree": 1, "too_close_to_tell": 1}, "on_each_pair's_order": {"agree": 1, "disagree": 0}}, "all methods": {"on_each_member's_sign": {"agree": 0, "disagree": 1, "too_close_to_tell": 1}, "on_each_pair's_order": {"agree": 1, "disagree": 0}}, "HSE06-D3(BJ) against r²SCAN+rVV10": {"on_each_member's_sign": {"agree": 1, "disagree": 0, "too_close_to_tell": 1}, "on_each_pair's_order": {"agree": 1, "disagree": 0}, "mean_difference": 0.005, "mean_absolute_difference_as_percent_of_the_mean_size": 6.3, "mean_absolute_difference_in_changes_between_members_as_percent_of_their_mean_size": 6.3}, "rev-vdW-DF2 against r²SCAN+rVV10": {"on_each_member's_sign": {"agree": 0, "disagree": 1, "too_close_to_tell": 1}, "on_each_pair's_order": {"agree": 1, "disagree": 0}, "mean_difference": -0.215, "mean_absolute_difference_as_percent_of_the_mean_size": 268.8, "mean_absolute_difference_in_changes_between_members_as_percent_of_their_mean_size": 6.2}, "RPBE against r²SCAN+rVV10": {"on_each_member's_sign": {"agree": 0, "disagree": 1, "too_close_to_tell": 1}, "on_each_pair's_order": {"agree": 1, "disagree": 0}, "mean_difference": -0.23, "mean_absolute_difference_as_percent_of_the_mean_size": 287.5, "mean_absolute_difference_in_changes_between_members_as_percent_of_their_mean_size": 0.0}}}]}